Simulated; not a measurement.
{"formula": "Zr3TaRu4", "space_group": "R-3m", "property": "Mössbauer parameters", "of": {"nucleus": "99Ru"}, "method": {"name": "r²SCAN", "program": "dft", "known_error": "In our tests its isomer shifts missed 11 measured ones by 0.06 mm/s on average, of a range of 1.9."}, "notes": ["The parameters are for atoms at rest. Velocities are for the γ ray of 89.4 keV. The coupling is eQVzz, for the excited level's tabulated quadrupole moment Q of +231 mb (Stone, IAEA, INDC(NDS)-0833, 2021). A site's number counts its element's sites in the structure's order.", "The isomer shift is against Ru metal, from the density at the nucleus by a straight line that is fitted to the measured shifts of 11 sites. Four of those are complex ions, which we calculated in salts of our own choice. We haven't compared this nucleus's calculated couplings with measured ones.", "Spin–orbit coupling is left out, which can move the gradients at and beside Ta. In our tests it moved some heavy elements' by next to nothing, and Bi's in Bi₂Se₃ by over half."], "values": {"sites": {"Ru1": {"isomer_shift_mm_per_s": -0.05, "quadrupole_coupling_mm_per_s": 0.07, "Vzz_1e21_V_per_m2": 0.95, "asymmetry": 0, "Vzz_axis": "along c (towards a neighbouring Zr)"}, "Ru2": {"isomer_shift_mm_per_s": -0.05, "quadrupole_coupling_mm_per_s": -0.08, "Vzz_1e21_V_per_m2": -1.01, "asymmetry": 0, "Vzz_axis": "along c (along its bonds to Ta and Zr)"}}, "mean_isomer_shift_mm_per_s": -0.05}, "structure": {"cell": {"a": 4.565, "c": 22.405}, "sites": [["Zr", "3a", 0, 0, 0], ["Zr", "6c", 0, 0, 0.2489], ["Ta", "3b", 0, 0, 0.5], ["Ru", "6c", 0, 0, 0.1268], ["Ru", "6c", 0, 0, 0.3771]], "relaxed_in": "r²SCAN", "starting_structure": "a guess, made by putting other elements into another crystal's structure, and relaxing or resizing it with learned potentials"}, "ground_state": {"method": "r²SCAN", "program": "dft", "energy_above_hull_meV_per_atom": 20, "magnetic_order": "none"}, "notes_on_the_results": {"notes": ["By Löwdin's projections, Ru1's d orbitals hold 7.39 electrons, and dxy + dx²−y² − (dxz + dyz)/2 − dz² is −0.04, with z along the axis of Vzz; Ru2's d orbitals hold 7.43 electrons, and dxy + dx²−y² − (dxz + dyz)/2 − dz² is +0.04, with z along the axis of Vzz. These counts move charge from anions to cations, so they compare only between sites with like neighbours, and to about 0.03 electron. A positive imbalance makes Vzz more positive, but uneven p orbitals, which aren't counted, often outweigh it."]}, "run_times": {"this_property": ["r²SCAN single point with electric field gradients (8 atoms, 2,916 k-points): 12 s on 16 vCPUs (AMD EPYC).", "r²SCAN single point with electric field gradients (8 atoms, 1,372 k-points): 15 s on 4 vCPUs (AMD EPYC).", "r²SCAN single point (8 atoms, 864 k-points): 21 s on 4 vCPUs (AMD EPYC).", "Together these used 5.6 vCPU-minutes."]}}